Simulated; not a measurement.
{"formula": "KLuGeS3", "space_group": "P2_1/m", "property": "electric field gradients and quadrupole couplings", "method": {"name": "r²SCAN+rVV10", "program": "dft", "known_error": "In our tests on 74 crystals, 83 quadrupole couplings of various elements lay typically 10% from the measured ones, and within 25% four times in five, though small ones can be far off."}, "notes": ["The gradients are for atoms at rest. Vzz is the tensor's principal value of largest size. A coupling is the size of eQVzz/h, for the isotope's tabulated quadrupole moment Q (Stone, IAEA, INDC(NDS)-0833, 2021). A site's number counts its element's sites in the structure's order.", "Spin–orbit coupling is left out, which can move the gradients at and beside Lu. In our tests it moved some heavy elements' by next to nothing, and Bi's in Bi₂Se₃ by over half.", "The remaining notes are on the crystal's structure and ground state.", "The gap in r²SCAN+rVV10 is typically 20 to 30% too narrow, by our tests."], "caution": "Some of these results are doubtful; see the notes after them.", "values": {"sites": {"K": {"Vzz_1e21_V_per_m2": -1.62, "asymmetry": 0.02, "Vzz_axis": "at 46° to its shortest bond (to S)", "isotope": "39K", "quadrupole_coupling_size_MHz": 2.37, "highest_NQR_line_MHz": 1.18}, "Lu": {"Vzz_1e21_V_per_m2": 1.91, "asymmetry": 0.78, "isotope": "175Lu", "quadrupole_coupling_size_MHz": 162, "highest_NQR_line_MHz": 32.4}, "Ge": {"Vzz_1e21_V_per_m2": -9.15, "asymmetry": 0.23, "isotope": "73Ge", "quadrupole_coupling_size_MHz": 43.4, "highest_NQR_line_MHz": 7.2}, "S1": {"Vzz_1e21_V_per_m2": 10.9, "asymmetry": 0.08, "isotope": "33S", "quadrupole_coupling_size_MHz": 18.4, "highest_NQR_line_MHz": 9.19}, "S2": {"Vzz_1e21_V_per_m2": 0.77, "asymmetry": 0.02, "isotope": "33S", "quadrupole_coupling_size_MHz": 1.29, "highest_NQR_line_MHz": 0.644}, "S3": {"Vzz_1e21_V_per_m2": 8.46, "asymmetry": 0.97, "isotope": "33S", "quadrupole_coupling_size_MHz": 14.2, "highest_NQR_line_MHz": 8.14}}}, "structure": {"cell": {"a": 8.083, "b": 3.811, "c": 10.443, "beta": 108.72}, "sites": [["K", "2e", 0.2307, 0.25, 0.2738], ["Lu", "2e", 0.6353, 0.25, 0.1538], ["Ge", "2e", 0.135, 0.25, 0.5595], ["S", "2e", 0.1142, 0.25, 0.7753], ["S", "2e", 0.6045, 0.25, 0.8951], ["S", "2e", 0.6611, 0.25, 0.4185]], "relaxed_in": "r²SCAN+rVV10", "starting_structure": "a calculated one from the Open Quantum Materials Database"}, "ground_state": {"method": "r²SCAN+rVV10", "program": "dft", "energy_above_hull_meV_per_atom": 35, "magnetic_order": "none"}, "notes_on_the_results": {"notes": ["Where the asymmetry is near 1, Vzz's sign and axis say little."]}, "run_times": {"this_property": ["r²SCAN+rVV10 single point with electric field gradients (12 atoms, 120 k-points): 10 s on 16 vCPUs (Intel Xeon)."]}}